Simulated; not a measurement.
{"formula": "BaCa3Ag2", "space_group": "C2/m", "property": "plasma frequency and Fermi velocity", "method": {"name": "r²SCAN", "program": "The DFT code and BoltzTraP2 26.3.1", "known_error": "In our tests on 28 metals, its plasma frequencies missed the measured ones by 13% in the median and were mostly too high, most of all in the magnets Fe and FeSn, at 1.7 and 2.6 times the measured."}, "notes": ["BoltzTraP2 interpolated the bands from 2770 irreducible k-points. The sums over the Fermi surface are at 300 K, without spin–orbit coupling. The plasma frequency is Drude's, unscreened. All electrons are taken to have one mean free path λ, which isn't calculated. Correlations that make electrons heavier are left out."], "caution": "The crystal's structure or ground state is in some doubt; see the notes after the results.", "structure": {"cell": {"a": 19.294, "b": 4.161, "c": 10.972, "beta": 106.38}, "sites": [["Ba", "4i", 0.1138, 0, 0.1412], ["Ca", "4i", 0.037, 0, 0.6749], ["Ca", "4i", 0.3145, 0, 0.1317], ["Ca", "4i", 0.3376, 0, 0.5048], ["Ag", "4i", 0.2348, 0, 0.7036], ["Ag", "4i", 0.4714, 0, 0.114]], "relaxed_in": "r²SCAN", "starting_structure": "a calculated one from the Alexandria database"}, "values": {"plasma_frequency_eV": 2.63, "rms_fermi_velocity_1e5_m_per_s": 3.57, "resistivity_times_mean_free_path_1e-16_ohm_m2": 27.7, "lowest_plasma_frequency_eV": 2.44, "highest_plasma_frequency_eV": 2.86, "resistivity_times_mean_free_path_along_best_axis_1e-16_ohm_m2": 24.3, "resistivity_times_mean_free_path_along_worst_axis_1e-16_ohm_m2": 34.2}, "ground_state": {"method": "r²SCAN", "program": "dft", "energy_above_hull_meV_per_atom": 57, "magnetic_order": "none"}, "notes_on_the_results": {"notes": ["The plasma frequency is 2.86 eV at 11° from the normal to the ab plane, 2.58 along b and 2.44 at 11° from a, with a root mean square of 2.63. On their own k-mesh, these sums have 0.73 states per eV and atom at the Fermi level.", "The resistivity times λ is 24.3 × 10⁻¹⁶ Ω m² at 12° from the normal to the ab plane, 26.4 along b and 34.2 at 12° from a, with a harmonic mean of 27.7.", "The remaining notes are on the crystal's structure and ground state.", "The crystal's relaxation moved far from the starting structure."]}, "run_times": {"this_property": ["r²SCAN single point with band energies, 11 runs (12 atoms, 120 k-points): from 13 s (bands at 60 k-points) to 1.8 min (bands at 923 k-points) on 16 vCPUs, summing to 7.8 min.", "BoltzTraP2, band interpolation and Boltzmann transport, 5 runs (12 atoms, 8 bands): from 2 s (60 irreducible k-points) to 44 s (2,770 irreducible k-points) on 4 vCPUs (Intel Xeon), summing to 60 s.", "Together these used 2.2 vCPU-hours."]}}